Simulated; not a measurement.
{"formula": "V2IrC", "space_group": "R-3m", "property": "Bader charges", "method": {"name": "r²SCAN, with Bader's analysis of the density", "program": "our DFT code", "known_error": "In our tests on over 100 crystals, our DFT code's and VASP's mean charges of an element differed by 0.01 e in the median, and by about 0.3 e at most, in perchlorates, where our DFT code's match a calculation with all the electrons."}, "notes": ["A Bader charge is not an oxidation state: in a salt it's usually smaller, and in an alloy it also counts how the atoms share the space.", "Our own script averages the atoms' charges, and gives any maximum of the density on a bond between two like atoms of a non-metal or metalloid to those atoms.", "Electrons between the atoms, as in an electride, count as an atom's unless the density has a maximum there.", "The values leave out spin–orbit coupling."], "values": {"mean_charges_e": {"V": 1.37, "Ir": -0.99, "C": -1.74}, "mean_basin_volumes_Å3": {"V": 8.4, "Ir": 19.0, "C": 9.9}}, "structure": {"cell": {"a": 2.838, "c": 19.632}, "sites": [["V", "6c", 0, 0, 0.2244], ["Ir", "3a", 0, 0, 0], ["C", "3b", 0, 0, 0.5]], "relaxed_in": "r²SCAN", "starting_structure": "a calculated one from the Alexandria database"}, "ground_state": {"method": "r²SCAN", "program": "our DFT code", "energy_above_hull_meV_per_atom": 33, "magnetic_order": "none"}, "run_times": {"this_property": ["Our DFT code, r²SCAN single point with Bader charges (4 atoms, 5,488 k-points): 10 s on 4 vCPUs (AMD EPYC)."]}}